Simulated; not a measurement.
{"formula": "RbAlCrF6", "space_group": "Imma", "property": "orbital make-up of the electronic states", "method": {"name": "r²SCAN+U (U = 1 eV on Cr), with Löwdin's projections of the states", "program": "our DFT code", "known_error": "In our tests on eleven compounds of Cr to Ni, VASP's U, which acts on other orbitals than our DFT code's, gave the d states 1 to 9 points more of the valence edge, in one made the lowest empty state another band's, and moved the d states' centre up by up to 0.4 eV and the anion's p down by up to 0.6 in the five where those were compared, while another choice of orbitals often changes a share by 10 to 60% of itself."}, "notes": ["Our DFT code projects the states on free atoms' orbitals, made orthogonal by Löwdin's method, and our own script averages over energy, so counts and shares are approximate.", "A shell's centre is the mean energy of the middle 80% of its filled states, over all its element's atoms, and its marks are the means around their 10% and 90% points. Its count includes its share of the bonds, so a formally empty shell has one too.", "What a shell has below the lowest energy that is counted, as in the 2s bands of N, O and F, is left out, so its count can be short.", "Energies are from the valence-band top, and states are counted down to −12 eV, or −17 for Rb 4p. A shell may have gaps between its marks, so its centre is a mean and needn't be a level. Weight in a distant band can pull a mark far out, and the centre too.", "The U lowers the filled states of the shell that it acts on and raises the empty ones, so these figures depend on its size.", "The shares of the highest filled and the lowest empty state are means over any states that are degenerate with them. Those within 0.3 eV can differ, since a flatter band nearby can outweigh that state.", "The rest of the states lies in shells that aren't named, such as most elements' outer s, or in no orbital, as between the atoms. Most metals' empty p shells aren't projected on, so their neighbours' counts and shares take in part of that weight.", "These states are calculated without spin–orbit coupling, which would split Rb 4p.", "The remaining notes are on the crystal's structure and ground state.", "In our tests on five chlorides and bromides, the gap in r²SCAN with a U was up to 1.5 eV too narrow. We have tested no fluoride, whose gap may be several eV too narrow.", "r²SCAN+U can choose the wrong magnetic order, or give one to a crystal that really has none."], "caution": "The crystal's structure or ground state is in some doubt; see the notes after the results.", "values": {"filled_shells": {"Rb 4p": {"electrons_per_atom": 6.0, "centre_eV": -11.56, "lower_mark_eV": -11.7, "upper_mark_eV": -11.5}, "Al 3p": {"electrons_per_atom": 0.5, "centre_eV": -7.96, "lower_mark_eV": -9.8, "upper_mark_eV": -6.2}, "Cr 3d": {"electrons_per_atom": 4.3, "centre_eV": -1.76, "lower_mark_eV": -6.7, "upper_mark_eV": 0.0}, "F 2p": {"electrons_per_atom": 5.7, "centre_eV": -6.43, "lower_mark_eV": -8.3, "upper_mark_eV": -5.2}}, "shares_within_0.3_eV_of_the_valence_band_top_percent": {"Cr 3d": 83, "F 2p": 13, "the rest": 4}, "shares_within_0.3_eV_of_the_conduction_band_bottom_percent": {"Cr 3d": 82, "F 2p": 9, "the rest": 9}, "shares_of_the_highest_filled_state_percent": {"Cr 3d": 83, "F 2p": 14, "the rest": 3}, "shares_of_the_lowest_empty_state_percent": {"Cr 3d": 78, "F 2p": 7, "the rest": 15}, "other_spins_edge_below_the_valence_band_top_eV": 4.78, "other_spins_edge_above_the_conduction_band_bottom_eV": 1.04, "top_and_bottom_have_opposite_spins": false}, "structure": {"cell": {"a": 7.098, "b": 7.209, "c": 10.043}, "sites": [["Rb", "4e", 0, 0.25, 0.6488], ["Al", "4a", 0, 0, 0], ["Cr", "4c", 0.25, 0.25, 0.25], ["F", "4e", 0, 0.25, 0.3357], ["F", "4e", 0, 0.25, 0.9869], ["F", "16j", 0.1785, 0.0103, 0.1264]], "relaxed_in": "r²SCAN+U (U = 1 eV on Cr)", "starting_structure": "a calculated one from the Alexandria database"}, "ground_state": {"method": "r²SCAN+U", "program": "our DFT code", "energy_above_hull_meV_per_atom": 10, "magnetic_order": "ferromagnetic", "kind_of_order_is_decided_in_this_method": false}, "notes_on_the_results": {"notes": ["The highest energy at which Rb 4p holds most of the states is −11.43 eV, and the next band begins 1.05 eV above that.", "The remaining notes are on the crystal's structure and ground state.", "The lowest calculated mixture of competing phases rests on the fitted energy of Cr, with which that metal's compounds are usually off by 0.1 eV for each of its atoms, and seldom by over 0.3. Alloys and other metal-rich compounds of Cr are left out in r²SCAN+U, and one of them might lower the mixture.", "The magnetic order is undecided, since the lowest states are too close to rank with confidence.", "The gap depends on the order: in r²SCAN+U and on the same k-points, another state, with opposed spins and no net moment, has a gap that is 0.05 eV wider.", "The electrons with a U may settle in several states, and this is the lowest that a search found in this cell."]}, "run_times": {"this_property": ["Our DFT code, r²SCAN+U single point with density of states (18 atoms, 5×5×5 k-mesh, 10×10×10 k-mesh for the density of states, spin-polarised): 1.9 min on 16 vCPUs (Intel Xeon)."]}}